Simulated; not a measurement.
{"formula": "Ti4AlSb", "space_group": "C2/m", "property": "orbital make-up of the electronic states", "method": {"name": "r²SCAN, with Löwdin's projections of the states", "program": "our DFT code", "known_error": "In our tests on 61 crystals, our DFT code and VASP agreed within 0.05 eV on a centre and 1 point on a share nine times in ten, but another choice of orbitals often changes a share by 10 to 60% of itself, and typically moves a centre by 0.1 eV, or by 0.3 for an early metal's d and 0.7 for a metal's p."}, "notes": ["Our DFT code projects the states on free atoms' orbitals, made orthogonal by Löwdin's method, and our own script averages over energy, so counts and shares are approximate.", "A shell's centre is the mean energy of the middle 80% of its filled states, over all its element's atoms, and its marks are the means around their 10% and 90% points. Its count includes its share of the bonds, so a formally empty shell has one too.", "Energies are from the Fermi level, and states are counted down to −17 eV. A shell may have gaps between its marks, so its centre is a mean and needn't be a level. Weight in a distant band can pull a mark far out, and the centre too.", "Densities of states are of both spins, and are converged to about 5%, except beside narrow peaks and in dips. Those at the Fermi level are averaged over about 0.1 eV, so beside a steep edge they take in its tail.", "The rest of the states lies in shells that aren't named, such as most elements' outer s, or in no orbital, as between the atoms. Most metals' empty p shells aren't projected on, so their neighbours' counts and shares take in part of that weight.", "These states are calculated without spin–orbit coupling, which would split Sb 5p."], "caution": "The crystal's structure or ground state is in some doubt; see the notes after the results.", "structure": {"cell": {"a": 9.512, "b": 3.709, "c": 6.228, "beta": 108.77}, "sites": [["Ti", "4i", 0.3315, 0, 0.6752], ["Ti", "4i", 0.3334, 0, 0.1561], ["Al", "2a", 0, 0, 0], ["Sb", "2c", 0, 0, 0.5]], "relaxed_in": "r²SCAN", "starting_structure": "a calculated one from the Alexandria database"}, "values": {"filled_shells": {"Ti 3d": {"electrons_per_atom": 3.0, "centre_eV": -1.32, "lower_mark_eV": -3.8, "upper_mark_eV": -0.3}, "Al 3p": {"electrons_per_atom": 2.5, "centre_eV": -2.72, "lower_mark_eV": -6.3, "upper_mark_eV": -0.8}, "Sb 5s": {"electrons_per_atom": 1.5, "centre_eV": -10.53, "lower_mark_eV": -11.3, "upper_mark_eV": -6.4}, "Sb 5p": {"electrons_per_atom": 3.7, "centre_eV": -4.05, "lower_mark_eV": -6.0, "upper_mark_eV": -1.8}}, "states_at_the_fermi_level_per_eV_per_atom": 0.68, "mean_states_per_eV_per_atom_in_ranges_from_the_fermi_level": {"−1.5 to 0 eV": 1.07, "−0.3 to 0 eV": 0.71, "0 to 0.3 eV": 0.7, "0 to 1.5 eV": 1.04}, "shares_at_the_fermi_level_percent": {"Ti 3d": 84, "Al 3p": 5, "Sb 5p": 2, "Sb 5s": 1, "the rest": 8}, "states_at_the_fermi_level_per_eV_per_atom_of_its_element": {"Ti 3d": 0.86, "Al 3p": 0.22, "Sb 5s": 0.021, "Sb 5p": 0.077}}, "ground_state": {"method": "r²SCAN", "program": "our DFT code", "energy_above_hull_meV_per_atom": 95, "magnetic_order": "ferromagnetic", "kind_of_order_is_decided_in_this_method": false}, "notes_on_the_results": {"notes": ["Within 1.5 eV of the Fermi level the density of states, per eV and atom and averaged over about 0.1 eV, is highest (1.88) at −0.70 eV. It stays above half of that from −1.18 to −0.48 eV. Within 1.5 eV of the Fermi level it is lowest (0.64) at −0.30 eV.", "The remaining notes are on the crystal's structure and ground state.", "The magnetic order is undecided, since the lowest states are too close to rank with confidence. DFT often gives a metal weak moments that the real one lacks, so this one's may not be real."]}, "run_times": {"this_property": ["Our DFT code, r²SCAN single point with density of states (6 atoms, 600 k-points, 3,971-point k-mesh for the density of states, spin-polarised): 39 s on 16 vCPUs (AMD EPYC)."]}}